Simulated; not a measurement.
{"material": "PtCu", "structure_type": "space group R-3m", "space_group": "R-3m (166)", "method": "Plane-wave PAW DFT, on a perfect, fully ordered crystal. r²SCAN, PBEsol and RPBE each relaxed it at 0 K within its space group, and searched its primitive cell for a lower electronic or magnetic state. Each keeps its own lattice. The main method is r²SCAN, whose lattice and moments any further method takes, with no such search. Spin–orbit coupling is left out unless it's named. Each film or square line is a flawless single crystal at 295 K, with the bulk's bands, and with walls that are assumed to scatter every electron diffusely. Grain boundaries, liners, surface states and confinement are left out, so the narrowest widths only show that model's limit. It's solved in the relaxation-time approximation, in which each state takes the transport time of the nearest patch of the Fermi surface in the bulk's full Boltzmann solution for scattering by phonons. A mean is over 192 evenly spread orientations, as for long grains in series.", "lab_check": "This model passed its lab check on elemental metals' films. With diffuse faces the main method differed from 16 measured rises in resistivity of thin single-crystal films, of 6 elemental metals and nearly all from one laboratory, by 39% on average (12 too low), where our limit for passing is 50%, and gave about half of the one magnet's. It differed from 12 less certain values by a factor of 1.5 on average. An earlier study of this model missed a stricter limit on more films. Lines are unchecked. No compound has a firm check.", "conventional_cell_by_method": {"r²SCAN": {"a_A": 2.7179, "c_A": 12.7688}, "PBEsol": {"a_A": 2.7, "c_A": 12.7358}, "RPBE": {"a_A": 2.7568, "c_A": 13.0728}}, "primitive_cell_in_r²SCAN": {"vectors_A": [[1.3589, 0.7846, 4.2563], [-1.3589, 0.7846, 4.2563], [0.0, -1.5692, 4.2563]], "fractional_sites": [["Pt", 0.0, 0.0, 0.0], ["Cu", 0.5, 0.5, 0.5]]}, "largest_difference_from_a_fuller_solution_on_the_Cartesian_axes_at_5_to_20_nm_percent": {"r²SCAN": 3.5, "PBEsol": 3.7, "RPBE": 3.5, "r²SCAN with spin–orbit coupling": 2.3}, "widths_nm": [2, 3, 4, 5, 7, 10, 15, 20, 30, 50], "mean_resistivity_uohm_cm": {"r²SCAN": {"bulk": 3.52, "film": [23.2, 17.3, 14.2, 12.3, 10.0, 8.2, 6.71, 5.92, 5.11, 4.45], "line": [52.6, 36.3, 28.2, 23.3, 17.7, 13.4, 10.1, 8.39, 6.71, 5.37]}, "PBEsol": {"bulk": 3.36, "film": [22.5, 16.8, 13.8, 11.9, 9.67, 7.9, 6.45, 5.69, 4.91, 4.26], "line": [51.0, 35.3, 27.3, 22.6, 17.1, 13.0, 9.72, 8.09, 6.46, 5.15]}, "RPBE": {"bulk": 3.84, "film": [24.1, 18.1, 14.9, 12.9, 10.5, 8.63, 7.1, 6.29, 5.46, 4.78], "line": [53.9, 37.3, 29.0, 24.0, 18.2, 13.9, 10.5, 8.79, 7.08, 5.72]}, "r²SCAN with spin–orbit coupling": {"bulk": 4.51, "film": [27.1, 20.3, 16.7, 14.5, 11.9, 9.78, 8.07, 7.19, 6.27, 5.53], "line": [59.4, 41.2, 32.1, 26.6, 20.3, 15.5, 11.8, 9.92, 8.04, 6.54]}}, "least_and_most_of_the_orientations_tried_in_r²SCAN_uohm_cm": {"film": {"5 nm": [4.88, 23.8], "10 nm": [4.1, 14.6], "20 nm": [3.62, 9.64]}, "line": {"5 nm": [9.91, 40.3], "10 nm": [6.84, 22.3], "20 nm": [5.09, 13.3]}}, "by_top_face_in_r²SCAN_uohm_cm": {"(0001), with the current along [11-20]": {"film": {"5 nm": 4.88, "10 nm": 4.1, "20 nm": 3.62}, "line": {"5 nm": 9.91, "10 nm": 6.84, "20 nm": 5.09}}, "(0001), with the current at right angles to [11-20]": {"film": {"5 nm": 4.88, "10 nm": 4.1, "20 nm": 3.62}, "line": {"5 nm": 14.4, "10 nm": 8.66, "20 nm": 5.73}}, "(10-10), with the current along [-12-10]": {"film": {"5 nm": 7.52, "10 nm": 5.55, "20 nm": 4.35}, "line": {"5 nm": 9.91, "10 nm": 6.84, "20 nm": 5.09}}, "(10-10), with the current at right angles to [-12-10]": {"film": {"5 nm": 21.9, "10 nm": 13.6, "20 nm": 9.19}, "line": {"5 nm": 40.3, "10 nm": 22.3, "20 nm": 13.3}}, "(11-20), with the current along [1-10-1]": {"film": {"5 nm": 18.5, "10 nm": 12.3, "20 nm": 8.64}, "line": {"5 nm": 35.6, "10 nm": 20.0, "20 nm": 12.1}}, "(11-20), with the current at right angles to [1-10-1]": {"film": {"5 nm": 8.94, "10 nm": 6.27, "20 nm": 4.73}, "line": {"5 nm": 19.7, "10 nm": 11.2, "20 nm": 6.96}}, "(10-11), with the current along [-12-10]": {"film": {"5 nm": 7.77, "10 nm": 5.72, "20 nm": 4.46}, "line": {"5 nm": 9.96, "10 nm": 6.87, "20 nm": 5.11}}, "(10-11), with the current at right angles to [-12-10]": {"film": {"5 nm": 23.8, "10 nm": 14.6, "20 nm": 9.64}, "line": {"5 nm": 38.3, "10 nm": 21.3, "20 nm": 12.8}}}, "mean_resistivity_of_a_10_nm_line": {"range_across_methods_as_percent_of_their_mean": 18.0, "over_copper's_in_the_same_functional": {"r²SCAN": 1.65, "PBEsol": 1.61, "RPBE": 1.6, "r²SCAN with spin–orbit coupling": 1.91}}, "mean_resistivity_of_a_5_nm_line": {"range_across_methods_as_percent_of_their_mean": 17.0, "over_copper's_in_the_same_functional": {"r²SCAN": 1.6, "PBEsol": 1.57, "RPBE": 1.55, "r²SCAN with spin–orbit coupling": 1.83}}, "run_times": ["r²SCAN relaxation of the crystal, with a search for lower electronic states, in the DFT code (2 atoms): 100 s on 32 vCPUs (AMD EPYC 9755).", "PBEsol relaxation of the crystal, with a search for lower electronic states, in the DFT code (2 atoms): 67 s on 32 vCPUs (Intel Xeon).", "RPBE relaxation of the crystal, with a search for lower electronic states, in the DFT code (2 atoms): 61 s on 32 vCPUs (AMD EPYC 9755).", "r²SCAN phonons and phonon-limited resistivity, in the DFT code (2 atoms): 126 s on one H100.", "PBEsol phonons and phonon-limited resistivity, in the DFT code (2 atoms): 93 s on one H100.", "RPBE phonons and phonon-limited resistivity, in the DFT code (2 atoms): 71 s on one H100.", "r²SCAN with spin–orbit coupling phonons and phonon-limited resistivity, in the DFT code (2 atoms): 299 s on one H100."]}